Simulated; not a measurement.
{"formula": "Ca3Cu2Al3", "space_group": "Pnma", "property": "electric field gradients and quadrupole couplings", "method": {"name": "r²SCAN", "program": "dft", "known_error": "In our tests on 74 crystals, 83 quadrupole couplings of various elements lay typically 10% from the measured ones, and within 25% four times in five, though small ones can be far off."}, "notes": ["The gradients are for atoms at rest. Vzz is the tensor's principal value of largest size. A coupling is the size of eQVzz/h, for the isotope's tabulated quadrupole moment Q (Stone, IAEA, INDC(NDS)-0833, 2021). A site's number counts its element's sites in the structure's order."], "caution": "Some of these results are doubtful; see the notes after them.", "structure": {"cell": {"a": 7.984, "b": 15.278, "c": 5.792}, "sites": [["Ca", "4c", 0.1876, 0.25, 0.1113], ["Ca", "8d", 0.0375, 0.1094, 0.6144], ["Cu", "8d", 0.1144, 0.6034, 0.886], ["Al", "4c", 0.3395, 0.25, 0.5913], ["Al", "8d", 0.1737, 0.036, 0.1122]], "relaxed_in": "r²SCAN", "starting_structure": "a calculated one from the Alexandria database"}, "values": {"sites": {"Ca1": {"Vzz_1e21_V_per_m2": 2.58, "asymmetry": 0.07, "isotope": "43Ca", "quadrupole_coupling_size_MHz": 2.54, "highest_NQR_line_MHz": 0.545}, "Ca2": {"Vzz_1e21_V_per_m2": -1.78, "asymmetry": 0.76, "isotope": "43Ca", "quadrupole_coupling_size_MHz": 1.76, "highest_NQR_line_MHz": 0.354}, "Cu": {"Vzz_1e21_V_per_m2": -0.87, "asymmetry": 0.99, "isotope": "63Cu", "quadrupole_coupling_size_MHz": 4.61, "highest_NQR_line_MHz": 2.66}, "Al1": {"Vzz_1e21_V_per_m2": 1.48, "asymmetry": 0.37, "isotope": "27Al", "quadrupole_coupling_size_MHz": 5.24, "highest_NQR_line_MHz": 1.53}, "Al2": {"Vzz_1e21_V_per_m2": 1.96, "asymmetry": 0.41, "isotope": "27Al", "quadrupole_coupling_size_MHz": 6.96, "highest_NQR_line_MHz": 2.03}}}, "ground_state": {"method": "r²SCAN", "program": "dft", "energy_above_hull_meV_per_atom": 63, "magnetic_order": "none"}, "notes_on_the_results": {"notes": ["At Cu, a coarser mesh of k-points changes the gradient by 12%.", "By Löwdin's projections, Cu's d orbitals hold 9.71 electrons, and dxy + dx²−y² − (dxz + dyz)/2 − dz² is +0.01, with z along the axis of Vzz. These counts move charge from anions to cations, so they compare only between sites with like neighbours, and to about 0.03 electron. A positive imbalance makes Vzz more positive, but uneven p orbitals, which aren't counted, often outweigh it.", "At Ca1, Ca2, Al1 and Al2, a coarser mesh of k-points may change the gradient by up to a quarter, or by 0.04 × 10²¹ V/m² where it is small.", "Where the asymmetry is near 1, Vzz's sign and axis say little."]}, "run_times": {"this_property": ["r²SCAN single point with electric field gradients, 2 runs (32 atoms): 31 s (80 k-points) and 47 s (140 k-points) on 16 vCPUs (Intel Xeon).", "r²SCAN single point (32 atoms, 140 k-points): 73 s on 16 vCPUs (Intel Xeon).", "Together these used 40 vCPU-minutes."]}}